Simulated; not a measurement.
{"formula": "Au5Si2Bi2", "space_group": "P-1", "property": "optical response and colour of a metal", "method": {"name": "r²SCAN", "program": "dft", "known_error": "In our tests on 21 metals, its reflectance near 633 nm missed the measured one by 4 percentage points in the median, but by 19 to 28 in copper, TiN and AuAl₂, and in an earlier test by 38 in VN."}, "notes": ["The spectrum is that of independent particles, without local fields or spin–orbit coupling. The free electrons' damping isn't calculated, but taken as 0.1 eV. The transitions between bands are smeared by 0.1 eV, and their lifetimes, which would smooth peaks and dips, are left out.", "A reflectance is a flat surface's at normal incidence, and the colour is that of its mirror reflection in daylight. They and ε are means over polarisations. The film is free-standing and has that mean ε, and the sunlight is AM1.5G. The sphere is far smaller than the wavelength, and a value for a range is a mean over photon energy.", "r²SCAN puts the filled d bands of Au too high, so any transitions from them begin too low, in a true metal by some tenths of an eV.", "The lowest plasmon is taken as the first energy at which ε₁ rises through zero with an ε₂ under 2, or under 5 if that zero is sharp. The strongest peak of energy loss can lie far higher. Over 8 eV ε₁ often grazes zero, so the plasmon can be many eV wide, and another zero could have counted. Its energy hasn't been tested against measurement."], "caution": "The crystal's structure or ground state is in some doubt; see the notes after the results.", "structure": {"cell": {"a": 3.486, "b": 7.405, "c": 8.476, "alpha": 113.85, "beta": 100.89, "gamma": 90.99}, "sites": [["Au", "1a", 0, 0, 0], ["Au", "2i", 0.0646, 0.699, 0.1188], ["Au", "2i", 0.24, 0.7821, 0.481], ["Si", "2i", 0.1591, 0.0515, 0.3125], ["Bi", "2i", 0.4044, 0.5737, 0.7727]], "relaxed_in": "r²SCAN", "starting_structure": "a calculated one from the Alexandria database"}, "values": {"unscreened_plasma_energy_of_free_electrons_eV": 4.59, "least_unscreened_plasma_energy_over_polarisations_eV": 3.74, "polarisation_of_plasmon_and_onset": "in the direction in which the crystal conducts best", "lowest_plasmon_eV": 10.54, "interband_onset_eV": null, "reflectance_percent": {"450 nm": 59, "550 nm": 63, "633 nm": 65, "650 nm": 66}, "permittivity_at_633_nm": {"ε1": -9.8, "ε2": 26}, "interband_ε2": {"0.5 eV": 59, "0.75 eV": 47, "1 eV": 44, "1.25 eV": 42, "1.5 eV": 37, "2 eV": 25, "3 eV": 12, "5 eV": 6.8}, "plasmonic_quality_−ε1/ε2_at_633_nm": 0.38, "colour_CIELAB": {"L*": 84, "a*": 1, "b*": 4, "C*": 4}, "sunlight_absorbed_by_an_opaque_piece_percent": 35, "daylight_through_a_10_nm_film_percent": 20, "width_of_hyperbolic_range_eV": 0.0, "absorption_of_a_small_sphere_in_water_um2_per_um3": {"400 to 700 nm": 14, "700 to 1350 nm": 3.7}, "mean_interband_ε2_from_800_to_2500_nm": 45}, "ground_state": {"method": "r²SCAN", "program": "dft", "energy_above_hull_meV_per_atom": 92, "magnetic_order": "none"}, "notes_on_the_results": {"notes": ["The free electrons' plasma energy is 4.59 eV (5.2 at 11° from a, 4.8 at 31° from b and 3.7 at 13° from c). The plasmon is given for light polarised in the direction in which the crystal conducts best. With the transitions between bands, the lowest plasmon lies at 10.54 eV, where that polarisation's ε₁ rises through zero and ε₂, with the free electrons' part, is 1.6.", "For light polarised in the direction in which the crystal conducts best, the ε₂ of the transitions between bands is already over 1 at 0.3 eV, the lowest energy that is looked at, so no onset is given. A clear window, in which it stays under 1 just above the plasmon, is looked for only where the plasmon lies under 5 eV.", "At 633 nm, depending on the polarisation, the reflectance runs from 64 to 67%, a contrast of 3 points.", "The absorption of a small sphere of it in water has no strong, clear peak between 0.5 and 5 eV, but rises to 82 μm² per μm³ by 5 eV. The sphere's plasmon needs ε₁ near −3.5 and a small ε₂.", "From 0.66 eV to 1.46 eV, ε₁ is negative for one polarisation and positive for another, and that is the widest of several such stretches. But to count as hyperbolic it has to be larger in size than ε₂ in both, and no such range is 0.05 eV wide. Within that stretch it comes nearest at 1.12 eV, where ε is −9.0 + 42i at 41° from b and 5.0 + 46i at 14° from c.", "The remaining notes are on the crystal's structure and ground state.", "Started from a learned potential's guess instead, DFT relaxes the crystal into another form, with space group P-1 and 22.38 Å³ per atom, which is 17 meV per atom lower, and which the energy above the hull doesn't count."]}, "run_times": {"this_property": ["r²SCAN single point with independent-particle optics (9 atoms, 330 k-points, 165-point k-mesh for the optics, 125 bands, k·p interpolation between the k-points): 31 s on 16 vCPUs (AMD EPYC)."]}}